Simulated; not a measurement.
{"formula": "CaMgP2O7", "space_group": "P-1", "property": "point defect", "of": {"defect": "interstitial Mg"}, "method": {"name": "HSE06 supercell at one k-point, with the atoms held where r²SCAN left them after a search in PBEsol, and corrected for its size", "program": "VASP 6.6.1, with our DFT code for the band gap and the permittivities, and pydefect 0.10.1 for the correction"}, "notes": ["Charges from +2 to 0 were calculated, in a supercell of 88 atoms whose images lie 9.5 Å apart. There, at one mean-value k-point, away from Γ, VASP relaxed seven defect structures with PBEsol, and then, with r²SCAN, the best at each charge that the defect held. A relaxation stops, often at its first step in the second functional, once it is predicted to gain under 4 meV more in the first or 8 meV in the second, and that gain is counted. One that runs out of steps may have up to 50 meV left. The size correction (after Kumagai and Oba) uses a static permittivity of 6.8 to 10.7 by axis.", "Only its likeliest places were calculated, so a lower one may have been missed. Only the nearest neighbours are listed, so longer bonds may be left out.", "The remaining notes are on the crystal's structure and ground state.", "The gap in r²SCAN is typically 20 to 30% too narrow, by our tests."], "caution": "Some of these results are doubtful; see the notes after them.", "structure": {"cell": {"a": 6.437, "b": 6.531, "c": 6.622, "alpha": 66.14, "beta": 87.03, "gamma": 82.52}, "sites": [["Ca", "2i", 0.14, 0.2313, 0.3203], ["Mg", "2i", 0.3512, 0.4017, 0.7251], ["P", "2i", 0.142, 0.7307, 0.2493], ["P", "2i", 0.3709, 0.8615, 0.8276], ["O", "2i", 0.029, 0.3949, 0.7828], ["O", "2i", 0.066, 0.8838, 0.3631], ["O", "2i", 0.2195, 0.8947, 0.0169], ["O", "2i", 0.2716, 0.7066, 0.7534], ["O", "2i", 0.3283, 0.5542, 0.3646], ["O", "2i", 0.3743, 0.1023, 0.6575], ["O", "2i", 0.4158, 0.244, 0.063]], "relaxed_in": "r²SCAN", "starting_structure": "a guess, made by putting other elements into another crystal's structure, and relaxing or resizing it with learned potentials"}, "values": {"host_band_gap_eV": 7.22, "stable_charges": [2, 0], "further_charges_may_be_stable": true, "transition_levels": [{"charges": "+2/0", "above_valence_band_eV": 5.25, "below_conduction_band_eV": 1.97}]}, "ground_state": {"method": "r²SCAN", "program": "our DFT code", "energy_above_hull_meV_per_atom": 0, "magnetic_order": "none"}, "notes_on_the_results": {"notes": ["VASP then ran HSE06 on three of the defect's structures and on the perfect cell, with the atoms held. Those are the states that were stable in r²SCAN or might become so, and the hybrid hasn't tested any other charge. The valence-band top is the perfect cell's highest level, moved by r²SCAN's step from its k-point to the true top, and the gap of 7.2 eV is HSE06's by our DFT code.", "As the Fermi level rises through the gap, the defect's charge goes from +2 to 0. (+2/0) lies 5.25 eV above the valence-band top and 1.97 eV below the conduction-band bottom. It takes more than one electron at once (negative U), and there the charge +1 lies 0.30 eV higher. No negative state was found to be stable in the gap.", "Counting from the valence-band top, the study from r²SCAN's energies, in the same gap, has (+2/0) at 5.19 eV.", "At a charge of +2, it has 4 O at 1.93 to 2.07 Å, and one Ca atom has moved 1.0 Å away from it. At a charge of 0, it has 5 O at 1.85 to 2.22 Å, and one Ca atom has moved 1.1 Å off its site.", "No run was made at a negative charge, since the search stops where PBEsol shows no level of the defect's own for more electrons, so such a state isn't ruled out.", "HSE06 often makes so wide a gap too narrow, by a few tenths of an eV or, in the widest, by over 2 eV, so levels may lie further from one edge or both than is given, and one just inside the true gap may be missed."], "on_the_method": {"known_error": "This sort of defect wasn't checked systematically, but donors' levels deeper than 0.1 eV were 0.3 eV from measured ones on average, and anion vacancies' 0.5 eV."}}, "run_times": {"this_property": ["Our DFT code, r²SCAN single point (22 atoms, 48 k-points): 14 s on 4 vCPUs (AMD EPYC).", "Our DFT code, HSE06 single point with band energies (22 atoms, 3×3×3 k-mesh, bands at 1 k-point): 82 s on 16 vCPUs (AMD EPYC).", "Our DFT code, r²SCAN single point with band energies (22 atoms, 80 k-points, bands at 4 k-points): 12 s on 16 vCPUs (AMD EPYC).", "Our DFT code, r²SCAN DFPT Γ-point phonons, permittivity and Born charges with their ground state (22 atoms, 48 k-points, further k-points of its own for the field's response): 58 s on 16 vCPUs (AMD EPYC).", "pydefect, finite-size charge corrections, 9 runs: 2 to 3 s each on 4 vCPUs, summing to 21 s.", "Its runs, timed or not, include those on the perfect crystal, and the semilocal search for the defect's structures."]}}